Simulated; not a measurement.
{"formula": "TaPd2Au", "space_group": "Pmmm", "property": "optical response and colour of a metal", "method": {"name": "r²SCAN", "program": "our DFT code", "known_error": "In our tests on 21 metals, its reflectance near 633 nm missed the measured one by 4 percentage points in the median, but by 19 to 28 in copper, TiN and AuAl₂, and in an earlier test by 38 in VN."}, "notes": ["The spectrum is that of independent particles, without local fields or spin–orbit coupling. The free electrons' damping isn't calculated, but taken as 0.1 eV. The transitions between bands are smeared by 0.1 eV, and their lifetimes, which would smooth peaks and dips, are left out.", "A reflectance is a flat surface's at normal incidence, and the colour is that of its mirror reflection in daylight. They and ε are means over polarisations. The film is free-standing and has that mean ε, and the sunlight is AM1.5G. The sphere is far smaller than the wavelength, and a value for a range is a mean over photon energy. The dip is the lowest clear local minimum from 390 to 750 nm, and its place is only rough.", "r²SCAN puts the filled d bands of Au too high, so any transitions from them begin too low, in a true metal by some tenths of an eV.", "The lowest plasmon is taken as the first energy at which ε₁ rises through zero with an ε₂ under 2, or under 5 if that zero is sharp. The strongest peak of energy loss can lie far higher. Over 8 eV ε₁ often grazes zero, so the plasmon can be many eV wide, and another zero could have counted. Its energy hasn't been tested against measurement."], "structure": {"cell": {"a": 2.883, "b": 3.892, "c": 5.706}, "sites": [["Ta", "1a", 0, 0, 0], ["Pd", "2t", 0.5, 0.5, 0.2421], ["Au", "1c", 0, 0, 0.5]], "relaxed_in": "r²SCAN", "starting_structure": "a calculated one from the Alexandria database"}, "values": {"unscreened_plasma_energy_of_free_electrons_eV": 5.56, "least_unscreened_plasma_energy_over_polarisations_eV": 5.16, "polarisation_of_plasmon_and_onset": "along a", "lowest_plasmon_eV": 10.06, "interband_onset_eV": null, "reflectance_percent": {"450 nm": 51, "550 nm": 54, "633 nm": 51, "650 nm": 50}, "permittivity_at_633_nm": {"ε1": 5.8, "ε2": 21}, "dip_in_reflectance": {"wavelength_nm": 700, "reflectance_percent": 49}, "interband_ε2": {"0.5 eV": 43, "0.75 eV": 32, "1 eV": 28, "1.25 eV": 20, "1.5 eV": 20, "2 eV": 21, "3 eV": 16, "5 eV": 9.7}, "colour_CIELAB": {"L*": 78, "a*": -3, "b*": 2, "C*": 3}, "sunlight_absorbed_by_an_opaque_piece_percent": 42, "daylight_through_a_10_nm_film_percent": 20, "width_of_hyperbolic_range_eV": 0.0, "absorption_of_a_small_sphere_in_water_um2_per_um3": {"400 to 700 nm": 13, "700 to 1350 nm": 6.2}, "mean_interband_ε2_from_800_to_2500_nm": 28}, "ground_state": {"method": "r²SCAN", "program": "our DFT code", "energy_above_hull_meV_per_atom": 78, "magnetic_order": "none"}, "repeats": [{"of": "a metal's optical spectrum", "report": ["Where the record gives no value, any figure that this repeat has for it isn't a value either.", "Optical spectrum by independent particles, in VASP with r²SCAN, on the structure that r²SCAN relaxed in our DFT code, without local fields or spin–orbit coupling. It takes from our DFT code what the highest bands add to ε₁. The free electrons' damping isn't calculated, but taken as 0.1 eV. VASP smears the transitions by 0.25 eV, against 0.1 in our DFT code, so more of the lowest ones' absorption can show at 0.5 eV.", "The free electrons' plasma energy is 5.53 eV (6.1 along a, 5.2 along b and 5.2 along c). The plasmon is given for light polarised along a, where the crystal conducts best. That polarisation's ε₁ first rises through zero at 1.61 eV, but with an ε₂ of 18 that is too damped to count as a plasmon. The lowest zero that is sharp, or has little loss, is the plasmon at 10.07 eV.", "The transitions between bands give a mean ε₂ of 43 at 0.5 eV, 27 at 1 eV, 21 at 2 eV, 16 at 3 eV and 9.7 at 5 eV. For light polarised along a, their ε₂ is already over 1 at 0.3 eV, the lowest energy that is looked at, so no onset is given. A clear window, in which it stays under 1 just above the plasmon, is looked for only where the plasmon lies under 5 eV.", "At 633 nm (1.96 eV) the mean ε is 4.8 + 21i, which carries no surface plasmon at this wavelength, so that the quality −ε₁/ε₂ counts as 0, and a flat surface reflects 51%, as a mean over polarisations. By axis it reflects 50% along a, 48% along b and 55% along c, a contrast of 7 points.", "It reflects 51% at 450 nm, 53% at 550 nm and 51% at 650 nm. In daylight that is a lightness L* of 78, with a* = −2 (red is positive and green negative) and b* = 1 (yellow is positive and blue negative), for a chroma of 3.", "An opaque piece absorbs 42% of sunlight (AM1.5G), and a free film 10 nm thick, with its ε averaged over directions, would pass 20% of daylight.", "A sphere of it in water, far smaller than the wavelength, has a cross-section for absorption, in μm² for each μm³, of 13 from 400 to 700 nm and 6.1 from 700 to 1350 nm, as means over photon energy. It has no strong, clear peak between 0.5 and 5 eV, but rises to 56 by 5 eV. The sphere's plasmon needs ε₁ near −3.5 and a small ε₂.", "From 800 to 2500 nm the transitions between bands give a mean ε₂ of 28. Within that range their ε₂ is 43 at 0.5 eV, 33 at 0.75 eV, 27 at 1 eV, 22 at 1.25 eV and 20 at 1.5 eV.", "From 2.13 eV to 3.77 eV, ε₁ is negative for one polarisation and positive for another, and that is the widest of several such stretches. But to count as hyperbolic it has to be larger in size than ε₂ in both, and no such range is 0.05 eV wide. Within that stretch it comes nearest at 2.56 eV, where ε is −1.2 + 23i along a, 5.2 + 18i along b and −3.0 + 17i along c.", "These values are from the mean of the spectra on several k-meshes, whose plasma energies are 5.5, 5.5 and 5.5 eV."]}], "notes_on_the_results": {"notes": ["The free electrons' plasma energy is 5.56 eV (6.2 along a, 5.2 along b and 5.3 along c). The plasmon is given for light polarised along a, where the crystal conducts best. That polarisation's ε₁ first rises through zero at 1.62 eV, but with an ε₂ of 17 that is too damped to count as a plasmon. The lowest zero that is sharp, or has little loss, is the plasmon at 10.06 eV.", "Up to 8 eV, the mean ε₂ of the transitions between bands has a local peak of 22 at 2.2 eV. For light polarised along a, the ε₂ of the transitions between bands is already over 1 at 0.3 eV, the lowest energy that is looked at, so no onset is given. A clear window, in which it stays under 1 just above the plasmon, is looked for only where the plasmon lies under 5 eV.", "At 633 nm, depending on the polarisation, it reflects 49% along a, 49% along b and 54% along c, a contrast of 5 points.", "The absorption of a small sphere of it in water has no strong, clear peak between 0.5 and 5 eV, but rises to 56 μm² per μm³ by 5 eV. The sphere's plasmon needs ε₁ near −3.5 and a small ε₂.", "From 2.16 eV to 3.72 eV, ε₁ is negative for one polarisation and positive for another, and that is the widest of several such stretches. But to count as hyperbolic it has to be larger in size than ε₂ in both, and no such range is 0.05 eV wide. Within that stretch it comes nearest at 2.56 eV, where ε is −1.8 + 22i along a, 5.5 + 19i along b and −4.2 + 16i along c."]}, "run_times": {"this_property": ["Our DFT code, r²SCAN single point with independent-particle optics (4 atoms, 880 k-points, 440-point k-mesh for the optics, 71 bands, k·p interpolation between the k-points): 50 s on 4 vCPUs (AMD EPYC)."]}}